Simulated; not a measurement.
{"formula": "BaB2O4", "space_group": "Pbcn", "property": "infrared spectrum", "method": {"name": "r²SCAN, from the harmonic vibrations at Γ and the Born charges", "program": "dft", "known_error": "In our tests of r²SCAN on 200 measured infrared and Raman lines of 41 crystals, half of the frequencies were within 1.6% and nine in ten within 7%, soft ones worst, but no intensity was compared with a measurement."}, "notes": ["By symmetry, the optical modes are 10Ag + 11B1g + 10B2g + 11B3g, seen in Raman spectra alone; 10B1u + 9B2u + 10B3u, seen in infrared spectra alone; and 10Au, seen in neither.", "Only a few kinds of bond are examined in naming a mode's motion, so it may also stretch others.", "The lines are at their harmonic, transverse frequencies. Stability away from Γ wasn't calculated. Intensities are areas, averaged over directions and for a mole of the formula as it's written. A relative one has the largest as 100, and is null where symmetry forbids the line. Brackets give the direction of the field that is absorbed. Only the main shares of the kinetic energy are given.", "The remaining notes are on the crystal's structure and ground state.", "The gap in r²SCAN is typically 20 to 30% too narrow, by our tests."], "structure": {"cell": {"a": 12.502, "b": 4.415, "c": 7.155}, "sites": [["Ba", "4c", 0, 0.24, 0.25], ["B", "8d", 0.1964, 0.3296, 0.6181], ["O", "8d", 0.0962, 0.2404, 0.5898], ["O", "8d", 0.2143, 0.3559, 0.1369]], "relaxed_in": "r²SCAN", "starting_structure": "a guess, made by putting other elements into another crystal's structure, and relaxing or resizing it with learned potentials"}, "values": {"infrared_active_lines": 29, "strongest_line_cm-1": 1388, "its_intensity_km_per_mol": 2763, "total_intensity_km_per_mol": 6125, "highest_polar_longitudinal_frequency_cm-1": 1560, "lines": [{"frequency_cm-1": 36, "symmetry": "B3g", "relative_intensity": null, "raman_active": true, "kinetic_energy": "O 63%, B 20%, Ba 17%"}, {"frequency_cm-1": 37, "symmetry": "B3u (∥ a)", "relative_intensity": 0, "raman_active": false, "kinetic_energy": "Ba 81%, O 17%"}, {"frequency_cm-1": 53, "symmetry": "Ag", "relative_intensity": null, "raman_active": true, "kinetic_energy": "Ba 55%, O 33%"}, {"frequency_cm-1": 55, "symmetry": "B2u (∥ b)", "relative_intensity": 0, "raman_active": false, "kinetic_energy": "O 78%, B 22%"}, {"frequency_cm-1": 59, "symmetry": "B1g", "relative_intensity": null, "raman_active": true, "kinetic_energy": "Ba 70%, O 23%"}, {"frequency_cm-1": 79, "symmetry": "Ag", "relative_intensity": null, "raman_active": true, "kinetic_energy": "O 74%, B 20%"}, {"frequency_cm-1": 81, "symmetry": "Au", "relative_intensity": null, "raman_active": false, "kinetic_energy": "Ba 98%"}, {"frequency_cm-1": 83, "symmetry": "B1u (∥ c)", "relative_intensity": 0, "raman_active": false, "kinetic_energy": "O 67%, Ba 19%"}, {"frequency_cm-1": 93, "symmetry": "B3g", "relative_intensity": null, "raman_active": true, "kinetic_energy": "Ba 66%, O 30%"}, {"frequency_cm-1": 96, "symmetry": "B2g", "relative_intensity": null, "raman_active": true, "kinetic_energy": "Ba 98%"}, {"frequency_cm-1": 120, "symmetry": "B1g", "relative_intensity": null, "raman_active": true, "kinetic_energy": "Ba 87%"}, {"frequency_cm-1": 125, "symmetry": "B1u (∥ c)", "relative_intensity": 0, "raman_active": false, "kinetic_energy": "O 69%, B 25%"}, {"frequency_cm-1": 130, "symmetry": "B3g", "relative_intensity": null, "raman_active": true, "kinetic_energy": "O 63%, B 23%"}, {"frequency_cm-1": 138, "symmetry": "Au", "relative_intensity": null, "raman_active": false, "kinetic_energy": "O 88%"}, {"frequency_cm-1": 141, "symmetry": "B2u (∥ b)", "relative_intensity": 4, "raman_active": false, "kinetic_energy": "O 46%, Ba 37%, B 17%"}, {"frequency_cm-1": 142, "symmetry": "Ag", "relative_intensity": null, "raman_active": true, "kinetic_energy": "O 47%, Ba 37%, B 16%"}, {"frequency_cm-1": 142, "symmetry": "B1u (∥ c)", "relative_intensity": 0, "raman_active": false, "kinetic_energy": "Ba 93%"}, {"frequency_cm-1": 144, "symmetry": "B3g", "relative_intensity": null, "raman_active": true, "kinetic_energy": "Ba 90%"}, {"frequency_cm-1": 147, "symmetry": "B1g", "relative_intensity": null, "raman_active": true, "kinetic_energy": "O 87%"}, {"frequency_cm-1": 150, "symmetry": "B3u (∥ a)", "relative_intensity": 0, "raman_active": false, "kinetic_energy": "O 90%"}, {"frequency_cm-1": 151, "symmetry": "B2g", "relative_intensity": null, "raman_active": true, "kinetic_energy": "O 97%"}, {"frequency_cm-1": 175, "symmetry": "Au", "relative_intensity": null, "raman_active": false, "kinetic_energy": "O 88%"}, {"frequency_cm-1": 178, "symmetry": "B3u (∥ a)", "relative_intensity": 3, "raman_active": false, "kinetic_energy": "O 65%, Ba 26%"}, {"frequency_cm-1": 179, "symmetry": "B1g", "relative_intensity": null, "raman_active": true, "kinetic_energy": "O 65%, Ba 26%"}, {"frequency_cm-1": 180, "symmetry": "B3g", "relative_intensity": null, "raman_active": true, "kinetic_energy": "O 80%"}, {"frequency_cm-1": 185, "symmetry": "B1u (∥ c)", "relative_intensity": 5, "raman_active": false, "kinetic_energy": "O 76%, Ba 19%"}, {"frequency_cm-1": 192, "symmetry": "B1g", "relative_intensity": null, "raman_active": true, "kinetic_energy": "O 83%"}, {"frequency_cm-1": 192, "symmetry": "B2g", "relative_intensity": null, "raman_active": true, "kinetic_energy": "O 76%, B 24%"}, {"frequency_cm-1": 194, "symmetry": "B3u (∥ a)", "relative_intensity": 4, "raman_active": false, "kinetic_energy": "O 67%, Ba 23%"}, {"frequency_cm-1": 214, "symmetry": "B2g", "relative_intensity": null, "raman_active": true, "kinetic_energy": "O 90%"}, {"frequency_cm-1": 215, "symmetry": "Ag", "relative_intensity": null, "raman_active": true, "kinetic_energy": "O 93%"}, {"frequency_cm-1": 268, "symmetry": "B2u (∥ b)", "relative_intensity": 0, "raman_active": false, "kinetic_energy": "O 92%"}, {"frequency_cm-1": 271, "symmetry": "Au", "relative_intensity": null, "raman_active": false, "kinetic_energy": "O 88%"}, {"frequency_cm-1": 289, "symmetry": "B3g", "relative_intensity": null, "raman_active": true, "kinetic_energy": "O 94%"}, {"frequency_cm-1": 291, "symmetry": "B1u (∥ c)", "relative_intensity": 0, "raman_active": false, "kinetic_energy": "O 93%"}, {"frequency_cm-1": 291, "symmetry": "B2u (∥ b)", "relative_intensity": 2, "raman_active": false, "kinetic_energy": "O 94%"}, {"frequency_cm-1": 294, "symmetry": "Ag", "relative_intensity": null, "raman_active": true, "kinetic_energy": "O 94%"}, {"frequency_cm-1": 369, "symmetry": "Au", "relative_intensity": null, "raman_active": false, "kinetic_energy": "O 96%"}, {"frequency_cm-1": 372, "symmetry": "B2g", "relative_intensity": null, "raman_active": true, "kinetic_energy": "O 96%"}, {"frequency_cm-1": 377, "symmetry": "B3u (∥ a)", "relative_intensity": 0, "raman_active": false, "kinetic_energy": "O 96%"}, {"frequency_cm-1": 381, "symmetry": "B1g", "relative_intensity": null, "raman_active": true, "kinetic_energy": "O 96%"}, {"frequency_cm-1": 622, "symmetry": "B2u (∥ b)", "relative_intensity": 5, "raman_active": false, "kinetic_energy": "O 70%, B 30%"}, {"frequency_cm-1": 623, "symmetry": "Ag", "relative_intensity": null, "raman_active": true, "kinetic_energy": "O 70%, B 30%"}, {"frequency_cm-1": 624, "symmetry": "B3g", "relative_intensity": null, "raman_active": true, "kinetic_energy": "O 70%, B 30%"}, {"frequency_cm-1": 627, "symmetry": "B1u (∥ c)", "relative_intensity": 0, "raman_active": false, "kinetic_energy": "O 70%, B 30%"}, {"frequency_cm-1": 672, "symmetry": "B1g", "relative_intensity": null, "raman_active": true, "kinetic_energy": "O 64%, B 36%"}, {"frequency_cm-1": 672, "symmetry": "Au", "relative_intensity": null, "raman_active": false, "kinetic_energy": "O 64%, B 36%"}, {"frequency_cm-1": 673, "symmetry": "B3u (∥ a)", "relative_intensity": 0, "raman_active": false, "kinetic_energy": "O 54%, B 46%"}, {"frequency_cm-1": 673, "symmetry": "Ag", "relative_intensity": null, "raman_active": true, "kinetic_energy": "O 59%, B 41%"}, {"frequency_cm-1": 673, "symmetry": "B2g", "relative_intensity": null, "raman_active": true, "kinetic_energy": "O 53%, B 47%"}, {"frequency_cm-1": 673, "symmetry": "B1u (∥ c)", "relative_intensity": 3, "raman_active": false, "kinetic_energy": "O 58%, B 42%"}, {"frequency_cm-1": 681, "symmetry": "B3g", "relative_intensity": null, "raman_active": true, "kinetic_energy": "O 74%, B 26%"}, {"frequency_cm-1": 681, "symmetry": "B2u (∥ b)", "relative_intensity": 7, "raman_active": false, "kinetic_energy": "O 74%, B 26%"}, {"frequency_cm-1": 707, "symmetry": "B3u (∥ a)", "relative_intensity": 0, "raman_active": false, "kinetic_energy": "B 55%, O 45%"}, {"frequency_cm-1": 707, "symmetry": "B1g", "relative_intensity": null, "raman_active": true, "kinetic_energy": "B 64%, O 36%"}, {"frequency_cm-1": 708, "symmetry": "B2g", "relative_intensity": null, "raman_active": true, "kinetic_energy": "B 53%, O 47%"}, {"frequency_cm-1": 710, "symmetry": "Au", "relative_intensity": null, "raman_active": false, "kinetic_energy": "B 63%, O 37%"}, {"frequency_cm-1": 720, "symmetry": "B1u (∥ c)", "relative_intensity": 5, "raman_active": false, "kinetic_energy": "O 50%, B 50%"}, {"frequency_cm-1": 720, "symmetry": "Ag", "relative_intensity": null, "raman_active": true, "kinetic_energy": "O 50%, B 50%"}, {"frequency_cm-1": 754, "symmetry": "B3g", "relative_intensity": null, "raman_active": true, "kinetic_energy": "B 63%, O 37%"}, {"frequency_cm-1": 756, "symmetry": "B2u (∥ b)", "relative_intensity": 0, "raman_active": false, "kinetic_energy": "B 61%, O 39%"}, {"frequency_cm-1": 1076, "symmetry": "B3u (∥ a)", "relative_intensity": 0, "raman_active": false, "kinetic_energy": "O 92%", "motion": "stretches B–O"}, {"frequency_cm-1": 1077, "symmetry": "B2g", "relative_intensity": null, "raman_active": true, "kinetic_energy": "O 92%", "motion": "stretches B–O"}, {"frequency_cm-1": 1079, "symmetry": "Au", "relative_intensity": null, "raman_active": false, "kinetic_energy": "O 95%", "motion": "stretches B–O"}, {"frequency_cm-1": 1079, "symmetry": "B1g", "relative_intensity": null, "raman_active": true, "kinetic_energy": "O 95%", "motion": "stretches B–O"}, {"frequency_cm-1": 1130, "symmetry": "B3g", "relative_intensity": null, "raman_active": true, "kinetic_energy": "B 50%, O 50%", "motion": "stretches B–O"}, {"frequency_cm-1": 1130, "symmetry": "B2u (∥ b)", "relative_intensity": 77, "raman_active": false, "kinetic_energy": "B 50%, O 50%", "motion": "stretches B–O"}, {"frequency_cm-1": 1131, "symmetry": "Ag", "relative_intensity": null, "raman_active": true, "kinetic_energy": "O 50%, B 50%", "motion": "stretches B–O"}, {"frequency_cm-1": 1131, "symmetry": "B1u (∥ c)", "relative_intensity": 0, "raman_active": false, "kinetic_energy": "O 50%, B 50%", "motion": "stretches B–O"}, {"frequency_cm-1": 1160, "symmetry": "B1g", "relative_intensity": null, "raman_active": true, "kinetic_energy": "B 87%", "motion": "stretches B–O"}, {"frequency_cm-1": 1164, "symmetry": "B3u (∥ a)", "relative_intensity": 0, "raman_active": false, "kinetic_energy": "B 84%, O 16%", "motion": "stretches B–O"}, {"frequency_cm-1": 1165, "symmetry": "Au", "relative_intensity": null, "raman_active": false, "kinetic_energy": "B 86%", "motion": "stretches B–O"}, {"frequency_cm-1": 1166, "symmetry": "B2g", "relative_intensity": null, "raman_active": true, "kinetic_energy": "B 84%, O 16%", "motion": "stretches B–O"}, {"frequency_cm-1": 1387, "symmetry": "B1g", "relative_intensity": null, "raman_active": true, "kinetic_energy": "B 71%, O 29%", "motion": "stretches B–O"}, {"frequency_cm-1": 1388, "symmetry": "B3u (∥ a)", "relative_intensity": 100, "raman_active": false, "kinetic_energy": "B 72%, O 28%", "motion": "stretches B–O"}, {"frequency_cm-1": 1396, "symmetry": "Au", "relative_intensity": null, "raman_active": false, "kinetic_energy": "B 71%, O 29%", "motion": "stretches B–O"}, {"frequency_cm-1": 1432, "symmetry": "B3g", "relative_intensity": null, "raman_active": true, "kinetic_energy": "B 71%, O 29%", "motion": "stretches B–O"}, {"frequency_cm-1": 1436, "symmetry": "B2u (∥ b)", "relative_intensity": 2, "raman_active": false, "kinetic_energy": "B 71%, O 29%", "motion": "stretches B–O"}, {"frequency_cm-1": 1462, "symmetry": "B1u (∥ c)", "relative_intensity": 2, "raman_active": false, "kinetic_energy": "B 70%, O 30%", "motion": "stretches B–O"}, {"frequency_cm-1": 1464, "symmetry": "Ag", "relative_intensity": null, "raman_active": true, "kinetic_energy": "B 70%, O 30%", "motion": "stretches B–O"}, {"frequency_cm-1": 1561, "symmetry": "B2g", "relative_intensity": null, "raman_active": true, "kinetic_energy": "B 69%, O 31%", "motion": "stretches B–O"}]}, "ground_state": {"method": "r²SCAN", "program": "dft", "energy_above_hull_meV_per_atom": 18, "magnetic_order": "none"}, "notes_on_the_results": {"notes": ["The Born charges, as means over directions and each element's atoms, are 2.65 for Ba, 2.19 for B and −1.76 for O. A line's dipole needn't follow from the mean Born charges, since their principal values run from 0.66 to 3.05 for B and from −3.03 to −0.60 for O.", "The remaining notes are on the crystal's structure and ground state.", "The crystal lies 18 meV per atom above another structure of this formula, one from our own calculations in space group P2_1/c.", "Another structure of this formula, a measured one (COD 2015570) in space group R3c, lies 9 meV per atom below the crystal."]}, "run_times": {"this_property": ["r²SCAN DFPT Γ-point phonons, permittivity and Born charges with their ground state (28 atoms, 30 k-points, further k-points of its own for the field's response): 64 s on 16 vCPUs (Intel Xeon)."]}}